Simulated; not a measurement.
{"formula": "BaGa2Sn2", "space_group": "I4/mmm", "property": "Bader charges", "method": {"name": "r²SCAN, with Bader's analysis of the density", "program": "our DFT code", "known_error": "In our tests on over 100 crystals, our DFT code's and VASP's mean charges of an element differed by 0.01 e in the median, and by about 0.3 e at most, in perchlorates, where our DFT code's match a calculation with all the electrons."}, "notes": ["A Bader charge is not an oxidation state: in a salt it's usually smaller, and in an alloy it also counts how the atoms share the space.", "Our own script averages the atoms' charges, and gives any maximum of the density on a bond between two like atoms of a non-metal or metalloid to those atoms.", "Electrons between the atoms, as in an electride, count as an atom's unless the density has a maximum there.", "The values leave out spin–orbit coupling.", "The remaining notes are on the crystal's structure and ground state.", "r²SCAN puts grey tin, the reference for Sn, about 0.1 eV per atom too far below white tin, the metal (against the real difference in Mehl et al., arXiv:2010.07168). So a metal's formation energy can be about 0.1 eV too high for each Sn atom, as our fit to measured intermetallics also finds, with a wide scatter. That changes its energy above the hull only where elemental Sn is a competing phase."], "structure": {"cell": {"a": 5.116, "c": 10.574}, "sites": [["Ba", "2a", 0, 0, 0], ["Ga", "4d", 0, 0.5, 0.25], ["Sn", "4e", 0, 0, 0.3625]], "relaxed_in": "r²SCAN", "starting_structure": "a calculated one from the Alexandria database"}, "values": {"mean_charges_e": {"Ba": 1.3, "Ga": -0.27, "Sn": -0.38}, "mean_basin_volumes_Å3": {"Ba": 29.0, "Ga": 24.0, "Sn": 30.7}}, "ground_state": {"method": "r²SCAN", "program": "our DFT code", "energy_above_hull_meV_per_atom": 52, "magnetic_order": "none"}, "notes_on_the_results": {"notes": ["The remaining notes are on the crystal's structure and ground state.", "Another structure of this formula, one from Alexandria in space group I4/mmm too but with its atoms arranged differently, lies 18 meV per atom below the crystal."]}, "run_times": {"this_property": ["Our DFT code, r²SCAN single point with Bader charges (5 atoms, 600 k-points): 15 s on 4 vCPUs (Intel Xeon)."]}}